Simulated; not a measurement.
{"step": "RuCp(CO)2* → RuCp(CO)* + CO*", "abbreviations": {"Cp": "cyclopentadienyl, C5H5"}, "face": "Ru(10-15)", "about": "Part of a network of reactions for the thermal atomic layer deposition of Ru on itself. The slab was cut from the crystal at rev-vdW-DF2's lattice (a = 2.711, c = 4.276 Å), and is 7.2 Å thick, with its lowest 50% of atoms held. It has narrow (0001) terraces, between steps of both close-packed sorts. In rev-vdW-DF2's tests of this slab with Cl, CO and an adatom, a finer k-mesh than the energies' moved an energy of adsorption by up to 0.01 eV (0.6%), a wider cell (where the site was the same) by 0.01 eV (0.6%), and more held layers by 0.13 eV (7.0%), where the percentages are of those energies' mean size.", "method": "Plane-wave PAW DFT in our DFT code. rev-vdW-DF2 made the structures and vibrations, from starts that learned potentials proposed, and r²SCAN+rVV10, optB88-vdW and RPBE are single points on those structures. optB88-vdW is close kin to rev-vdW-DF2, so their agreement shows little, and RPBE has no dispersion, so it binds large fragments too weakly. A star marks what is adsorbed. Each fragment is alone in its cell on a clean face, where a film that grows is crowded and rough. Energies are electronic, with no zero-point energy unless they say so. The slab is Ru100, with its lowest 50 atoms held, in a cell of 1.69 nm² by 25 Å, with a dipole correction. Its k-mesh is 2×2 shifted for structures and 2×2 shifted for energies, which are extrapolated from a Gaussian smearing of 0.2 eV. Each energy had a search for lower electronic states. rev-vdW-DF2's also tested for a magnet, and the other methods have spin only where it found one. Wavenumbers are with the slab held still, so by the reduced mass the stretch of a bond to one of its atoms is too low, by up to about half where that atom is much the lighter. Reactants and products are each at their lowest found, and apart, from runs that aren't among those timed here. Atoms count as bonded within 1.22 times the sum of their covalent radii plus 0.1 Å, and hollows of different stacking aren't told apart.", "search": "The learned potential PET-MAD began 18 scans and 40 guesses with the bonds half made, and refined the lowest, which it also tried at 24 other places. Another learned potential climbed from 32 copies of the lowest tops. DFT tried 3 of the lowest paths, and a lower one may exist. Moves between sites and conformers are taken to be faster than the step. One calculator jumped between all these structures, which is the likely cause of any warning on its trajectory's energy.", "known_errors": ["Against 15 barriers of small molecules on Ru, Rh, Ir and NiAl, derived from measurements (three are those of functionals that match molecular beams, one of them RPBE), the mean absolute error was 0.41 eV (46% of the mean size) in rev-vdW-DF2, 0.50 (55%) in r²SCAN+rVV10, 0.35 (39%) in optB88-vdW and 0.16 (18%) in RPBE. On average rev-vdW-DF2 put the 7 from the gas 0.56 eV (77%) too low, the 5 splittings on the surface 0.29 eV (31%) too low and the 3 recombinations 0.28 eV (22%) too high. In rev-vdW-DF2, 29 differences between them of over 0.2 eV (0.87 on average) were 58% off, and 86% had the right sign. So rev-vdW-DF2 missed our pass mark (0.2 eV and 25%, with differences under 50% off and 85% right in sign). RPBE met it. Trends between faces are barely tested. No measured case had a halogen, a precursor or a large ligand, or was on Mo or a silicide.", "In all 26 whole reactions that were checked against tabulated enthalpies (of metal halides, carbonyls and RuO₄), all four methods put the way from the gaseous precursor to the film too far uphill, by a mean 1.6 to 1.9 eV a molecule (47% to 57% of the mean size). Their spread doesn't show this error, and how it's shared among the steps is unknown.", "A random 162 steps were searched again on PET-MAD alone, about three times as hard and from another seed. In rev-vdW-DF2 its top was over 0.1 eV lower (about 14% of a typical barrier) in 24, and that much higher in 11. Only 10 of the lower ones were converged saddles that lead to the products, and those were at most 0.5 eV lower.", "As a test of the program alone, VASP made r²SCAN+rVV10 single points on the same structures for 1099 steps of smaller fragments without spin. Its barriers differed from our DFT code's by a mean 0.004 eV (0.6% of their mean size), and by at most 0.03."], "outcome": "The top is a saddle that was converged on DFT's forces, with a negative curvature along its mode. DFT relaxations from its two sides gave the structures before and after it. Those could stop at 0.05 eV/Å, so either may be a shelf and no true minimum.", "top_above_the_reactants_eV": {"rev-vdW-DF2": 0.08, "r²SCAN+rVV10": 0.06, "optB88-vdW": 0.07, "RPBE": 0.13, "range": "0.07 eV, of values near zero (0.02 eV without RPBE)"}, "reaction_energy_eV": {"rev-vdW-DF2": -0.68, "r²SCAN+rVV10": -0.82, "optB88-vdW": -0.61, "RPBE": -0.48, "range": "0.34 eV, 53% of their mean size (0.21 eV without RPBE)", "signs": "agree"}, "rates": {"about": "By transition-state theory, at kT/h over the highest in free energy of the top and the two sides, with no tunnelling, diffusion or count of equivalent paths. Where two fragments meet, a constant is per site, and is to be multiplied by both coverages. The adsorbate's atoms vibrate harmonically on a rigid slab, with imaginary modes and those under 50 cm⁻¹ raised to that, which understates the entropy of what is loosely bound.", "°C": [200, 300, 400], "forward": {"rev-vdW-DF2_zero_point_change_to_the_top_eV": -0.02, "rev-vdW-DF2_prefactor_over_the_top_at_300_°C_per_s": "3.4e+12", "log10_rate_constant_per_s": {"rev-vdW-DF2": [11.8, 12.0, 12.1], "r²SCAN+rVV10": [12.1, 12.2, 12.3], "optB88-vdW": [12.0, 12.1, 12.2], "RPBE": [11.3, 11.5, 11.7], "range": [0.8, 0.7, 0.6], "range_without_RPBE": [0.3, 0.2, 0.2]}}, "backward": {"rev-vdW-DF2_zero_point_change_to_the_top_eV": -0.08, "rev-vdW-DF2_prefactor_over_the_top_at_300_°C_per_s": "4.3e+13", "log10_rate_constant_per_s": {"rev-vdW-DF2": [6.3, 7.6, 8.6], "r²SCAN+rVV10": [5.0, 6.6, 7.7], "optB88-vdW": [7.1, 8.3, 9.1], "RPBE": [7.9, 8.9, 9.7], "range": [2.9, 2.3, 2.0], "range_without_RPBE": [2.1, 1.7, 1.4]}}}, "in_rev-vdW-DF2": {"apart": {"RuCp(CO)2*": "Ru to 5 Ru; C to 1 Ru (×7)", "RuCp(CO)*": "Ru to 5 Ru; C to 1 Ru (×5)", "CO*": "C to 3 Ru; O to 2 Ru"}, "along_the_path": {"before": {"eV_against_the_top_on_the_structures_mesh": -0.06, "parting_Ru1–C12_Å": 2.03, "bonded": "Ru to 5 Ru; C to 1 Ru (×7)"}, "top": {"eV_against_the_top_on_the_structures_mesh": 0.0, "parting_Ru1–C12_Å": 2.31, "bonded": "Ru to 5 Ru; C to 1 Ru (×7); O to 1 Ru"}, "after": {"eV_against_the_top_on_the_structures_mesh": -0.13, "parting_Ru1–C12_Å": 3.21, "bonded": "Ru to 5 Ru; C to 1 Ru (×7); O to 1 Ru"}}, "at_the_top": {"bonds_to_the_slab_Å": {"Ru1–Ru(s)": [2.58, 2.67, 2.68, 2.75, 2.8], "C2–Ru(s)": [2.25], "C4–Ru(s)": [2.25], "C6–Ru(s)": [2.19], "C8–Ru(s)": [2.31], "C10–Ru(s)": [2.22], "C12–Ru(s)": [1.93], "C14–Ru(s)": [2.06], "O15–Ru(s)": [2.37]}, "own_bonds_Å": {"C2–C4": 1.43, "Ru1–C6": 2.4, "C4–C6": 1.49, "Ru1–H7": 1.94, "C6–H7": 1.15, "C6–C8": 1.49, "C2–C10": 1.46, "C8–C10": 1.43, "Ru1–C12": 2.31, "C12–O13": 1.18, "Ru1–C14": 1.93, "C14–O15": 1.22}, "bader_charge_e": -0.94, "bader_charges_e": {"Ru1": 0.33, "C2": -0.11, "C4": -0.11, "C6": -0.2, "C8": -0.11, "C10": -0.12, "C12": 0.73, "O13": -1.1, "C14": 0.56, "O15": -1.1}, "work_function_eV": {"clean": 4.87, "with_it": 4.77}, "d_band_centre_of_the_bonded_atoms_when_clean_eV": -1.41, "largest_move_of_a_slab_atom_Å": 0.17, "wavenumbers_cm-1": "167i 34 71 93 99 115 129 144 165 187 201 286 306 321 332 338 379 388 443 541 569 717 733 748 754 815 850 866 902 986 1006 1038 1135 1167 1226 1317 1337 1365 1519 1816 2370 3079 3089 3100 3105", "structure_Å": "Ru1 0.00 0.00 0.76; C2 -3.70 -2.53 2.19; H3 -4.16 -3.40 2.65; C4 -2.32 -2.37 1.88; H5 -1.53 -3.05 2.19; C6 -2.06 -0.93 1.59; H7 -1.17 -0.52 2.21; C8 -3.34 -0.24 1.86; H9 -3.39 0.82 2.12; C10 -4.33 -1.21 2.19; H11 -5.29 -1.00 2.67; C12 0.27 2.11 1.67; O13 -0.21 2.26 2.74; C14 1.55 -1.04 1.27; O15 2.14 -2.04 1.66; Ru(s) -0.84 1.37 -1.53; Ru(s) 0.48 -1.04 -1.54; Ru(s) -2.11 -0.89 -0.60; Ru(s) 1.09 2.39 -0.06; Ru(s) 2.52 0.09 -0.15; Ru(s) -3.37 -3.16 0.05; Ru(s) -4.70 -0.71 0.06; Ru(s) 3.72 -2.31 -0.09"}}, "notes": ["Whatever has over nine atoms other than H is in a wider cell than the rest. Each energy is taken against its own cell's clean slab."], "doubts": ["Some of these results are doubtful; see the notes after them."], "notes_on_the_results": {"doubts": ["RuCp(CO)2* has a ring that lies on the slab, and holds its Ru by only one carbon, so it's well on the way to splitting.", "RuCp(CO)* has a ring that lies on the slab, and holds its Ru by only one carbon, so it's well on the way to splitting."]}, "run_times": ["a search for a fragment's poses with the learned potential PET-MAD (115 atoms): 1,972 s on 16 vCPUs (Intel Xeon).", "a search for a step's saddles with the learned potential PET-MAD (115 atoms): 1,029 s on 16 vCPUs (Intel Xeon).", "rev-vdW-DF2 search for a saddle and its ends in our DFT code, with the learned potential PET-MAD choosing the steps, 2 runs (115 atoms): 517 to 1,801 s each on 16 vCPUs (AMD EPYC).", "rev-vdW-DF2 relaxation of a slab in our DFT code (100 atoms): 60 s on 16 vCPUs (AMD EPYC).", "rev-vdW-DF2 single point on a slab in our DFT code, with a search for lower electronic states, 3 runs (100 to 115 atoms): 44 to 2,103 s each on 16 vCPUs (AMD EPYC, Intel Xeon).", "r²SCAN+rVV10 single point on a slab in our DFT code, with a search for lower electronic states, 2 runs (100 to 115 atoms): 226 to 380 s each on 16 vCPUs (AMD EPYC, Intel Xeon).", "optB88-vdW single point on a slab in our DFT code, with a search for lower electronic states, 2 runs (100 to 115 atoms): 54 to 126 s each on 16 vCPUs (AMD EPYC, Intel Xeon).", "RPBE single point on a slab in our DFT code, with a search for lower electronic states, 2 runs (100 to 115 atoms): 57 to 59 s each on 16 vCPUs (AMD EPYC, Intel Xeon).", "searches for saddles and their ends with a learned potential, and not DFT (115 atoms): 64 s on one shared H100.", "rev-vdW-DF2 force constants of an adsorbate by finite differences in our DFT code, 3 runs (115 atoms): 980 to 5,161 s each on 16 vCPUs (AMD EPYC, Intel Xeon)."]}